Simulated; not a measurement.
{"formula": "GaCmTeO6", "space_group": "P-31c", "property": "altermagnetism and spin splitting", "method": {"name": "r²SCAN", "program": "dft", "known_error": "Its classing of a given order agreed with a second analysis for all 137 antiferromagnets in our tests, and r²SCAN overstated the largest splitting by 40% in the one metal that we set against photoemission (Yang et al., arXiv:2405.12575)."}, "notes": ["These values belong to the calculated collinear order, which may well not be the real one, and another order would have others.", "In the calculated order, spins are opposed in all of the Cm–Cm pairs at 5.07 Å and in none at 5.14 Å. The real crystal's pattern can be another.", "The remaining notes are on the crystal's structure and ground state.", "Nearly all the compounds of Cm from which the hull is built are copies of like elements' compounds, so a missing competing phase is likelier than usual.", "The gap in r²SCAN is typically 20 to 30% too narrow, by our tests.", "With spin–orbit coupling a gap in r²SCAN is usually too narrow, so it needn't be nearer the real one than the gap without.", "r²SCAN can choose the wrong magnetic order, or give one to a crystal that really has none."], "caution": "Some of these results are doubtful; see the notes after them.", "values": {"is_altermagnet": true, "largest_spin_moment_within_a_sphere_μB": 6.47, "wave_type": "g", "mean_splitting_in_the_top_1_eV_of_filled_states_eV": 0.006, "mean_splitting_in_the_bottom_1_eV_of_empty_states_eV": 0.01, "largest_splitting_in_those_filled_states_eV": 0.088, "is_clearly_below_other_sorts_of_order": false, "best_other_order_less_best_altermagnet_meV_per_magnetic_atom": 0.3}, "structure": {"cell": {"a": 5.138, "c": 10.143}, "sites": [["Ga", "2c", "1/3", "2/3", 0.25], ["Cm", "2b", 0, 0, 0], ["Te", "2d", "2/3", "1/3", 0.25], ["O", "12i", 0.0082, 0.3731, 0.6433]], "relaxed_in": "r²SCAN", "starting_structure": "a guess, made by putting other elements into another crystal's structure, with its cell estimated from like compounds, by learned potentials and a fit to DFT's volumes"}, "ground_state": {"method": "r²SCAN", "program": "dft", "energy_above_hull_meV_per_atom": 0, "magnetic_order": "antiferromagnetic"}, "notes_on_the_results": {"notes": ["It is an altermagnet, of g-wave type. No translation or inversion takes one spin's atoms to the other's, but a twofold rotation does. So the two spins' bands are split, with a sign that changes across four surfaces through Γ. Of the orders that were searched, the best that isn't an altermagnet lies within 0.5 meV per Cm of it, which is too close to rank. That compares the best order of each sort on the structure and k-points of the search's rougher runs, and so leaves out what each gains by relaxing. An order that alternates from cell to cell is no altermagnet. For each of the 3 distinct ways to double the cell, the one that is most like this order was also run, with no atom moved from this order's own relaxed structure. The lowest of those, which alternates across the (001) planes, lies within 0.5 meV per Cm of it, which is too close to rank. The energy that is given for the best other order counts the lowest of the doubled cells too.", "The splittings leave out spin–orbit coupling, and are between each band and the same band of the other spin at its k-point. A mean splitting is over a mesh of 1,009 k-points that is skewed to keep off the planes where symmetry allows no splitting. The largest splitting found in the top 1 eV of the filled states is 0.088 eV, between −1.05 and −0.96 eV from the valence top, at a point near k = (0.43, 0.02, 0.29). Bands are paired in order of energy, which understates a splitting where they cross. Here k is in the reciprocal axes of the conventional cell."]}, "run_times": {"this_property": ["r²SCAN single point with band energies, 2 runs (18 atoms, 256 k-points, bands at 252 k-points, spin-polarised): 1.8 to 1.9 min each on 16 vCPUs (Intel Xeon).", "r²SCAN single point, 4 runs (spin-polarised): from 24 s (18 atoms, 96 k-points) to 71 s (36 atoms, 48 k-points) on 16 vCPUs (Intel Xeon), summing to 3.0 min.", "Together these used 1.8 vCPU-hours."]}}